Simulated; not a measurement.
{"formula": "Mg2CoBr6", "space_group": "P-31m", "property": "relaxed structure and formation energy", "method": {"name": "r²SCAN+U+rVV10 (U = 2.3 eV on Co)", "program": "dft", "known_error": "On oxides and halides with a U in our tests, it missed measured formation enthalpies by 0.03 eV per atom and volumes by 2% on average. Its competing phases and elements may have used any of our builds. Put on one zero, their energies agreed within 0.13 meV per atom in nine of ten, but about one magnetic run in fifty ended in another state."}, "notes": ["A learned potential took the relaxation's first steps, and DFT finished it. No distortion of lower symmetry was looked for, except any that an order of spins or orbitals brings, so the crystal may be unstable against one.", "The hull is built from a list of measured and predicted phases of these elements, in the same method. Most of those were relaxed by a learned potential and then loosely by DFT, which in a few left the potential's cell as it was.", "The energies of the metals with a U, and of O₂, F₂ and Cl₂, each have a shift that is fitted to measured formation enthalpies.", "The formation energy is relative to hcp Mg, Co's fitted energy and solid Br₂.", "Our list of phases has no other structure of this formula, so none was compared.", "Its gap is called direct or indirect in the zone of the magnetic cell, which is twice as large as the crystal's primitive cell and folds its bands.", "In our tests on five chlorides and bromides, the gap in r²SCAN with a U was up to 1.5 eV too narrow.", "r²SCAN+U+rVV10 can choose the wrong magnetic order, or give one to a crystal that really has none."], "caution": "Some of these results are doubtful; see the notes after them.", "values": {"formation_energy_eV_per_atom": -1.363, "energy_above_hull_meV_per_atom": 3, "band_gap_eV": 2.94, "gap_is_direct": false, "least_direct_gap_eV": 2.97, "density_g_per_cm3": 4.18, "volume_Å3_per_atom": 25.91, "magnetic_order": "antiferromagnetic", "kind_of_order_is_decided_in_this_method": true, "net_moment_μB_per_formula_unit": 0.0, "dimensions_of_bonding": 2, "is_polar": false, "nearest_neighbours_Å": {"Co–Br": 2.61, "Mg–Br": 2.66}, "neighbours": {"Mg": "6 Br at 2.66 Å [MgBr₆ octahedron]", "Co": "6 Br at 2.61 Å [CoBr₆ octahedron]", "Br": "1 Co at 2.61 Å and 2 Mg at 2.66 Å"}, "shortest_distances_of_other_pairs_Å": {"Mg–Mg": 3.8, "Mg–Co": 3.8}, "lowest_mixture_of_other_formulas": [{"formula": "MgBr2", "space_group": "P-3m1", "share_of_atoms": 0.667, "formation_energy_eV_per_atom": -1.71, "structure_is_from": "the Materials Project"}, {"formula": "CoBr2", "space_group": "P-3m1", "share_of_atoms": 0.333, "formation_energy_eV_per_atom": -0.679, "structure_is_from": "the Materials Project"}], "energy_above_that_mixture_meV_per_atom": 3}, "structure": {"cell": {"a": 6.58, "c": 6.22}, "sites": [["Mg", "2c", "1/3", "2/3", 0], ["Co", "1a", 0, 0, 0], ["Br", "6k", 0.3276, 0, 0.238]], "relaxed_in": "r²SCAN+U+rVV10 (U = 2.3 eV on Co)", "before_relaxation": {"source": "a calculated one from the Alexandria database", "space_group": "P-31m", "cell": {"a": 6.654, "c": 7.052}, "sites": [["Mg", "2c", "1/3", "2/3", 0], ["Co", "1a", 0, 0, 0], ["Br", "6k", 0.3244, 0, 0.2095]]}}, "notes_on_the_results": {"notes": ["Through its 6 Br, Mg shares edges with 3 Mg and 3 Co. Through its 6 Br, Co shares edges with 6 Mg.", "The strongest bonds, judged by their lengths, form layers, and the shortest contact between those is Br–Br at 3.91 Å.", "Occupations of the d shells' natural orbitals, out of 1 for each spin, with U = 2.3 eV on Co: Co, majority 1.00 × 5 and minority 0.99 × 2, 0.15 × 2, 0.03.", "The electrons with a U may settle in several states, and this is the lowest that a search found in this cell."]}, "run_times": {"relaxation_and_ground_state": ["The learned potential PET-OMat, first guess at the structure, which DFT may not use (9 atoms): 14 s on 4 vCPUs (AMD EPYC).", "r²SCAN+U+rVV10 single point, 10 runs: from 4 s (9 atoms, 4×4×4 k-mesh, light settings) to 16 s (9 atoms, 48 k-points, spin-polarised) on 4 vCPUs, summing to 88 s.", "r²SCAN+U+rVV10 single point, 7 runs (spin-polarised, light settings): from 4 s (18 atoms, 32 k-points) to 19 s (18 atoms, 96 k-points) on 16 vCPUs, summing to 67 s.", "r²SCAN+U+rVV10 search for the lowest filling of the orbitals, 4 runs (12 k-points, spin-polarised, light settings): from 12 s (18 atoms) to 1.9 min (9 atoms) on 4 vCPUs (AMD EPYC), summing to 3.9 min.", "r²SCAN+U+rVV10 relaxation, 5 runs (spin-polarised): from 5 s (9 atoms, 4×4×4 k-mesh, 2 steps) to 34 s (9 atoms, 48 k-points, 7 steps) on 16 vCPUs, summing to 64 s.", "r²SCAN+U+rVV10 single point, 5 runs (9 atoms, 4×4×4 k-mesh, spin-polarised): 27 to 61 s each on 4 vCPUs, summing to 4.0 min.", "r²SCAN+U+rVV10 relaxation, 2 runs (9 atoms, spin-polarised): 52 s (90 k-points, 2 steps) and 3.9 min (96 k-points, 14 steps) on 16 vCPUs (Intel Xeon).", "r²SCAN+U+rVV10 single point with band energies, 3 runs (18 atoms, 96 k-points, spin-polarised): from 13 s (bands at 11 k-points) to 32 s (bands at 31 k-points) on 16 vCPUs (Intel Xeon), summing to 68 s.", "Together these used 2.8 vCPU-hours."]}}